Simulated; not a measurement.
{"formula": "Ba4OCl6", "space_group": "P6_3mc", "property": "phonon spectrum", "method": {"name": "harmonic phonons by finite displacements in r²SCAN+rVV10", "program": "The DFT code for the forces and phonopy 4.13 for the interpolation, with our own scripts for the force constants and sums", "known_error": "In our tests of r²SCAN on insulators without moments, the highest optical frequency at Γ, without any longitudinal shift, was typically 1.3% from the measured one (91 crystals) and the entropy at 298 K 1.2% (62), with nine in ten within about 6 and 4%, but one soft polar mode was 30% too low."}, "notes": ["The force constants are from frozen waves at 4 distinct wavevectors, on a superlattice that is at least 14 Å across.", "The LO–TO splitting is from Born charges and ε∞ found by perturbation theory with r²SCAN.", "The optical frequencies at Γ are without the shift of the longitudinal modes.", "The sums over the modes are given whether or not the crystal survives to each temperature, and leave out anharmonicity and thermal expansion.", "An instability between the calculated wavevectors could be missed, as could a weak one to a uniform strain.", "The Debye temperature is that of a Debye spectrum with the same mean frequency, and can lie far from the usual one, which rests on the sound waves.", "The dispersion's lines are in the reciprocal axes of the conventional cell, and run from Γ up to the wave that doubles the primitive cell. A point with * is interpolated, which is least sure for the lowest branches, and can make a real mode imaginary. At ζ = 0 the longitudinal modes have their shift for that direction.", "The remaining notes are on the crystal's structure and ground state.", "The gap of a halide in r²SCAN+rVV10 is typically 25 to 35% too narrow, by our tests."], "values": {"has_imaginary_modes": false, "highest_frequency_cm-1": 374, "optical_frequencies_at_gamma_cm-1": [46, 46, 60, 60, 63, 63, 63, 63, 66, 71, 71, 80, 80, 98, 98, 99, 99, 99, 103, 103, 106, 106, 106, 109, 115, 118, 129, 129, 129, 129, 133, 134, 136, 137, 138, 138, 142, 142, 144, 144, 146, 149, 149, 155, 158, 160, 160, 161, 161, 172, 187, 188, 190, 190, 195, 197, 197, 313, 318, 339, 339, 341, 341], "highest_longitudinal_frequency_at_gamma_cm-1": 374, "frequencies_at_zone_boundary_cm-1": {"M": [28, 29, 37, 41, 55, 56, 57, 62, 62, 67, 67, 71, 78, 79, 81, 85, 91, 95, 97, 98, 98, 100, 100, 100, 102, 109, 110, 116, 125, 127, 128, 130, 131, 132, 134, 136, 138, 138, 138, 139, 140, 144, 146, 152, 152, 153, 153, 155, 157, 158, 161, 166, 172, 180, 189, 192, 193, 196, 207, 217, 314, 316, 333, 343, 351, 372], "A": [31, 31, 31, 31, 51, 51, 51, 51, 57, 57, 63, 63, 70, 70, 70, 70, 86, 86, 97, 97, 97, 97, 111, 111, 113, 113, 113, 113, 125, 125, 132, 132, 132, 132, 132, 132, 140, 140, 140, 140, 148, 148, 148, 148, 152, 152, 160, 160, 160, 160, 163, 163, 192, 192, 192, 192, 193, 193, 193, 193, 339, 339, 339, 339, 342, 342], "L": [37, 37, 37, 37, 43, 43, 48, 48, 60, 60, 69, 69, 78, 78, 86, 86, 90, 90, 95, 95, 97, 97, 103, 103, 105, 105, 112, 112, 125, 125, 127, 127, 134, 134, 137, 137, 141, 141, 141, 141, 145, 145, 150, 150, 152, 152, 155, 155, 158, 158, 161, 161, 173, 173, 191, 191, 194, 194, 211, 211, 328, 328, 340, 340, 353, 353]}, "dispersion_cm-1": {"(ζ, 0, 0)": {"ζ = 0": [0, 0, 0, 46, 46, 60, 60, 63, 63, 63, 63, 66, 71, 71, 80, 80, 98, 98, 99, 99, 100, 103, 103, 106, 106, 106, 109, 115, 118, 129, 129, 129, 133, 134, 136, 136, 137, 138, 138, 142, 144, 144, 146, 149, 149, 155, 158, 159, 160, 161, 161, 172, 172, 187, 188, 190, 190, 195, 197, 218, 313, 318, 339, 341, 341, 374], "ζ = 1/4*": [17, 17, 36, 44, 48, 54, 58, 61, 62, 66, 68, 69, 71, 75, 81, 85, 96, 96, 98, 98, 99, 100, 100, 103, 104, 108, 112, 114, 123, 127, 128, 131, 133, 133, 134, 136, 137, 137, 138, 139, 141, 145, 148, 149, 150, 153, 154, 157, 160, 161, 161, 168, 172, 182, 189, 190, 195, 197, 200, 218, 314, 317, 335, 342, 347, 373], "ζ = 1/2": [28, 29, 37, 41, 55, 56, 57, 62, 62, 67, 67, 71, 78, 79, 81, 85, 91, 95, 97, 98, 98, 100, 100, 100, 102, 109, 110, 116, 125, 127, 128, 130, 131, 132, 134, 136, 138, 138, 138, 139, 140, 144, 146, 152, 152, 153, 153, 155, 157, 158, 161, 166, 172, 180, 189, 192, 193, 196, 207, 217, 314, 316, 333, 343, 351, 372]}, "(ζ, ζ, 0)": {"ζ = 0": [0, 0, 0, 46, 46, 60, 60, 63, 63, 63, 63, 66, 71, 71, 80, 80, 98, 98, 99, 99, 100, 103, 103, 106, 106, 106, 109, 115, 118, 129, 129, 129, 133, 134, 136, 136, 137, 138, 138, 142, 144, 144, 146, 149, 149, 155, 158, 159, 160, 161, 161, 172, 172, 187, 188, 190, 190, 195, 197, 218, 313, 318, 339, 341, 341, 374], "ζ = 1/3*": [33, 33, 40, 45, 45, 51, 57, 63, 63, 69, 74, 74, 76, 78, 83, 83, 90, 90, 97, 97, 98, 100, 100, 102, 107, 109, 109, 112, 125, 127, 127, 130, 130, 135, 135, 136, 137, 138, 138, 139, 139, 141, 149, 149, 152, 154, 155, 155, 158, 160, 160, 162, 175, 175, 190, 193, 194, 194, 213, 213, 315, 315, 331, 349, 349, 370], "ζ = 1/2": [28, 29, 37, 41, 55, 56, 57, 62, 62, 67, 67, 71, 78, 79, 81, 85, 91, 95, 97, 98, 98, 100, 100, 100, 102, 109, 110, 116, 125, 127, 128, 130, 131, 132, 134, 136, 138, 138, 138, 139, 140, 144, 146, 152, 152, 153, 153, 155, 157, 158, 161, 166, 172, 180, 189, 192, 193, 196, 207, 217, 314, 316, 333, 343, 351, 372]}, "(0, 0, ζ)": {"ζ = 0": [0, 0, 0, 46, 46, 60, 60, 63, 63, 63, 63, 66, 71, 71, 80, 80, 98, 98, 99, 99, 99, 103, 103, 106, 106, 108, 115, 115, 118, 129, 129, 129, 129, 133, 134, 136, 138, 138, 142, 142, 144, 144, 146, 149, 149, 150, 157, 160, 160, 161, 161, 172, 187, 188, 190, 190, 193, 195, 197, 197, 318, 339, 339, 341, 341, 354], "ζ = 1/4*": [19, 19, 34, 45, 45, 52, 52, 57, 57, 58, 61, 66, 67, 67, 78, 78, 97, 97, 98, 98, 98, 98, 108, 108, 110, 110, 112, 114, 120, 130, 131, 131, 131, 131, 132, 135, 138, 138, 142, 142, 145, 145, 147, 149, 149, 152, 160, 160, 160, 161, 161, 168, 190, 190, 191, 191, 192, 194, 196, 196, 327, 339, 339, 340, 340, 351], "ζ = 1/2": [31, 31, 31, 31, 51, 51, 51, 51, 57, 57, 63, 63, 70, 70, 70, 70, 86, 86, 97, 97, 97, 97, 111, 111, 113, 113, 113, 113, 125, 125, 132, 132, 132, 132, 132, 132, 140, 140, 140, 140, 148, 148, 148, 148, 152, 152, 160, 160, 160, 160, 163, 163, 192, 192, 192, 192, 193, 193, 193, 193, 339, 339, 339, 339, 342, 342]}}, "density_of_states": {"bin_width_cm-1": 20, "percent_of_modes": [0, 4, 8, 9, 12, 9, 15, 18, 6, 7, 3, 0, 0, 0, 0, 1, 3, 4, 1]}, "mean_frequency_cm-1": 139, "mean_frequency_by_element_cm-1": {"Ba": 92, "O": 322, "Cl": 139}, "debye_temperature_of_the_mean_frequency_K": 266, "widest_gap_cm-1": 95, "branch_groups": [{"branches": 60, "range_cm-1": [0, 218], "kinetic_energy_percent": {"Cl": 60, "Ba": 40}}, {"branches": 6, "range_cm-1": [313, 374], "kinetic_energy_percent": {"O": 92}}], "zero_point_energy_meV_per_atom": 25.8, "vibrational_free_energy_meV_per_atom": {"50 K": 25, "100 K": 19, "200 K": -5, "298 K": -41, "600 K": -194, "1000 K": -456}, "vibrational_entropy_J_per_K_mol_atoms": {"50 K": 5.9, "100 K": 15.8, "200 K": 30.1, "298 K": 39.4, "600 K": 56.4, "1000 K": 69.0}, "isochoric_heat_capacity_J_per_K_mol_atoms": {"50 K": 10.1, "100 K": 18.0, "200 K": 22.6, "298 K": 23.8, "600 K": 24.6, "1000 K": 24.8}, "isochoric_specific_heat_at_298_K_J_per_g_K": 0.337, "mean_on_site_force_constant_N_per_m": {"Ba": 88, "O": 101, "Cl": 44}, "rms_displacement_along_one_axis_at_298_K_Å": {"Ba": 0.121, "O": 0.116, "Cl": 0.143}, "rms_displacement_along_one_axis_at_0_K_Å": {"Ba": 0.042, "O": 0.062, "Cl": 0.063}, "rms_displacement_by_axis_at_298_K_Å": {"Ba": {"c": 0.129, "perpendicular to c": 0.117}, "O": {"c": 0.125, "perpendicular to c": 0.111}, "Cl": {"c": 0.152, "perpendicular to c": 0.139}}}, "structure": {"cell": {"a": 9.968, "c": 7.487}, "sites": [["Ba", "2b", "1/3", "2/3", 0], ["Ba", "6c", 0.1955, 0.8045, 0.4349], ["O", "2b", "1/3", "2/3", 0.3333], ["Cl", "6c", 0.1448, 0.8552, 0.0325], ["Cl", "6c", 0.4716, 0.5284, 0.7199]], "relaxed_in": "r²SCAN+rVV10", "starting_structure": "a measured one from the Crystallography Open Database"}, "ground_state": {"method": "r²SCAN+rVV10", "program": "dft", "energy_above_hull_meV_per_atom": 0, "magnetic_order": "none"}, "notes_on_the_results": {"notes": ["The zone's boundary is listed only where a wave doubles the cell. The softest mode there has 72% of its kinetic energy on Ba and 26% on Cl, and moves the atoms mostly along c."]}, "run_times": {"this_property": ["r²SCAN+rVV10 single point (22 atoms, 48 k-points): 38 s on 4 vCPUs (AMD EPYC).", "r²SCAN+rVV10 single point, 62 runs: from 18 s (22 atoms, 48 k-points) to 46 s (44 atoms, 24 k-points) on 16 vCPUs (AMD EPYC), summing to 35 min.", "r²SCAN DFPT permittivity and Born charges with their ground state (22 atoms, 3×3×3 k-mesh, further k-points of its own for the field's response): 21 s on 16 vCPUs (AMD EPYC).", "phonopy, phonon spectrum and thermal properties from given force constants (22 atoms): 3 s on 4 vCPUs (AMD EPYC).", "phonopy, phonon density of states from given force constants (22 atoms): 2 s on 4 vCPUs (AMD EPYC).", "phonopy, phonon dispersion from given force constants (22 atoms): 1 s on 4 vCPUs (AMD EPYC).", "Together these used 9.4 vCPU-hours."]}}